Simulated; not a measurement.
{"film": "amorphous In–Ga–Zn oxide (In:Ga:Zn = 1:3:2)", "defect": "one added H", "method": "Plane-wave PAW DFT in VASP 6.6.1, with the potentials In_d, Ga_d_GW, Zn, O and H, at 450 eV, in a periodic amorphous cell of about 72 metal atoms, made self-consistent at the one k-point (¼, ¼, ¼). Each run begins with a rough one in PBEsol, which in a charged cell gives a BRMIX warning, as it starts from neutral atoms. Every run is a single point at a structure that r²SCAN relaxed in our DFT code, in a cell that a learned potential had quenched. A defect's structure is a minimum from a search about one site. It needn't be the lowest there, nor its charge the stable one. The cell has one defect for about 100 O, and a uniform background cancels any charge. Its O are matched to the perfect film's by the least movement, which also names any vacant site, and a distance from the defect is from the nearest of that site and its H. r²SCAN and LAK are meta-GGAs, and HSE06 is a screened hybrid. A shift is a core electron's binding energy, as XPS sees it, less its element's mean in the perfect cell. An initial-state shift has no hole, and is that of the depth of r²SCAN's 1s level, for the metals too. A shift with the hole comes from the cost in total energy of taking an electron from one atom's O 1s, In 3d, Ga 2p or Zn 2p shell and out of the cell, while the valence electrons relax, without spin, and the atoms and the other core electrons are held. That cost less the 1s level's depth is set against its mean over eight O, or two atoms of that metal, drawn at random from the perfect cell, and the difference is added to the initial-state shift. A defect's cell is aligned with the perfect one on the levels of the half of the atoms that lie furthest from the defect. The atoms described are any hydroxyl's O, the nearest metal to any H on metal and, where electrons are trapped, the nearby metal or pair of metals whose spheres gain most s electrons in r²SCAN. Beside an H, those must also match the metals that hold the electrons in our DFT code. If that leaves no O or no metal, the most changed one is added, which is that within 4 Å whose 1s level the defect moves most, up or down. In, Ga and Zn count as bonded to O within 2.65, 2.35 and 2.5 Å, and to H within 2.45, 2.2 and 2.25, and H to O within 1.3.", "film's_making": "The film is modelled by 8 cubic, periodic and stoichiometric cells of 168 atoms, with no surface and no hydrogen of their own. A learned potential cooled each from a melt, at 10 K/ps from 1,900 to 700 K, at no pressure. r²SCAN relaxed the cells to zero pressure, though a cube keeps a shear stress of about 1 GPa, and aged them: it put a vacancy (neutral, and +2) or a proton at each O, or a hydride beside each metal atom, relaxed, undid that and relaxed again, and kept any form that was over 0.04 eV lower with no O–O or metal–metal bond. A wider search can still find lower ones. A sputtered or ALD film isn't made so, and its structure may differ.", "known_errors": "An initial-state shift can have the wrong sign beside a defect: in our first 450 or so defects, r²SCAN's hole added 0.4 to 1.0 eV at a hydroxyl, and took 0.3 to 1.0 eV from a metal with trapped electrons, 0.2 ± 0.1 from a hydride's metal and 0.1 ± 0.2 from an O beside a vacancy. Beside a charged defect that was alone, with no free carriers, the shifts would be roughly 0.2 eV higher for each positive charge and lower for each negative one, which can be 100% of them, and that isn't added. The few drawn atoms leave the zero of the shifts with a hole unsure by about 0.04 eV, or 8% of a shift of 0.5 eV. In five defects' cells, a cutoff of 600 eV or four k-points moved r²SCAN's shifts by at most 0.01 eV, or 2% of their mean size. Between gases, such shifts were within about 5% of those of PySCF with all electrons, though each metal had only two or three gases. No larger cell was tried, and no second code has repeated a film.", "lab_check": "Against hydroxyls' measured O 1s shifts in eight crystalline hydroxides and oxyhydroxides, r²SCAN's were 14% (0.16 eV) off on average, mostly too small, which passes our bar of 25%. LAK's and HSE06's were 12% off. In amorphous InGaZnO₄, ZnGa₂O₄ and ZnAl₂O₄, seven separations of O 1s from a metal's line, less the same in that metal's own oxide, were 92% (0.23 eV) off in r²SCAN, which misses that bar, though the sources themselves scatter by 0.1 to 0.3 eV. The shifts of metal–metal bonds in GaSe and InSe had the right sign and were 33% too small, but are too few for a test. No shift at a vacancy or a hydride was checked.", "series": "XPS shifts: added H atoms in amorphous In–Ga–Zn oxide (In:Ga:Zn = 1:3:2)", "cell": {"name": "cell 5, site 165", "atoms_with_no_defect": "In12 Ga36 Zn24 O96", "side_Å": 12.89, "film's_density_g/cm³": 5.48}, "charge": "−1", "hydrogen_is": "a hydroxyl", "atoms_within_4_Å_of_the_defect_or_described_below,_by_their_numbers_in_this_cell,_xyz_in_Å": "H 168: 0.00 0.00 0.00; O 140: 0.20 -0.92 0.21; O 165: -0.65 2.11 -0.13; Ga 32: -0.43 -2.00 -1.17; Zn 58: 0.21 1.99 1.67; O 76: 1.70 0.71 2.15; O 162: -1.84 -0.98 -2.02; In 6: 0.04 -0.91 2.86; Ga 36: 0.18 2.56 -1.79; O 152: -0.90 0.94 2.96; Zn 66: 3.13 0.26 0.93; O 130: 1.61 1.72 -2.62; O 118: 3.18 -1.54 0.16; O 95: -1.73 -3.06 -0.36; Ga 44: -2.48 2.53 -0.13; Ga 41: -2.27 0.63 -2.77; Ga 34: 2.15 -2.82 0.94; O 77: -0.91 1.80 -3.11; O 149: 0.54 -2.46 -2.73; O 142: -3.28 1.25 -1.27; O 166: 1.04 -3.59 -0.36; O 154: -1.78 -2.11 2.60; O 128: 1.32 -2.51 2.55; Zn 68: -3.26 -1.82 -0.88; In 1: 2.46 3.31 0.11", "about_this_form": ["Its H is bonded as at charge +1, and metals nearby trap the two further electrons. Except in Ga-rich films with no In, such forms nearly always lie over their site's form at +1 in HSE06, even with the Fermi level at the conduction edge.", "The film doesn't go back once this defect is undone, so its changes include a lasting rearrangement."], "atoms": [{"line": "O 1s of atom 140", "is": "a hydroxyl's O", "neighbours_(and_how_many_O_each_metal_has)": "Ga at 1.87 Å (5 O); H at 0.969 Å", "from_the_defect_Å": 0.97, "in_the_perfect_film": "Ga at 1.81 Å (4 O), Ga at 1.82 Å (4 O)", "moved_from_there_Å": 1.06, "initial-state_shift_in_r²SCAN_eV": 0.29, "of_which_the_change_from_the_perfect_film_eV": 1.09, "shift_with_the_hole_eV": {"r²SCAN": 1.06, "LAK": 1.23, "HSE06": 1.09}}, {"line": "In 3d of atom 1", "is": "a metal with a share of the trapped electrons", "neighbours": "O at 2.21, 2.28 and 2.37 Å; nearest metal Zn at 3.04 Å", "from_the_defect_Å": 4.13, "in_the_perfect_film": "O at 2.04, 2.17, 2.20, 2.21, 2.23 and 2.27 Å; nearest metal Ga at 2.98 Å", "moved_from_there_Å": 3.46, "s_electrons_gained_in_r²SCAN": 0.37, "initial-state_shift_in_r²SCAN_eV": 0.29, "of_which_the_change_from_the_perfect_film_eV": 0.52, "shift_with_the_hole_eV": {"r²SCAN": -0.35, "LAK": -0.34, "HSE06": -0.42}}], "other_atoms_within_4_Å": {"columns": "the atom (and its neighbours), its distance from the defect in Å, its initial-state shift in r²SCAN, and the change in that from the perfect film, in eV", "rows": ["O 165 (Ga2Zn) 2.21 0.54 0.33", "Ga 32 (5 O, was 4 O) 2.36 0.14 0.39", "Zn 58 (4 O) 2.61 0.16 0.24", "O 76 (InGaZn2) 2.84 -0.35 -0.11", "O 162 (Ga2Zn) 2.90 -0.22 0.29", "In 6 (5 O) 3.00 0.16 -0.07", "Ga 36 (4 O) 3.13 0.07 0.32", "O 152 (InZn3) 3.24 -0.33 -0.24", "Zn 66 (4 O) 3.27 -0.05 0.01", "O 130 (Ga2Zn, was InGa2) 3.53 -0.35 -0.31", "O 118 (Ga2Zn) 3.53 0.58 0.23", "O 95 (Ga2Zn) 3.54 -0.16 0.09", "Ga 44 (4 O) 3.54 -0.18 0.12", "Ga 41 (4 O) 3.63 -0.02 0.13", "Ga 34 (4 O) 3.67 0.28 0.27", "O 77 (Ga2Zn) 3.71 -0.22 -0.29", "O 149 (Ga2Zn) 3.72 0.44 0.22", "O 142 (Ga3) 3.74 0.41 0.08", "O 166 (Ga3Zn, was Ga2Zn) 3.76 0.64 0.33", "O 154 (InGaZn) 3.79 -0.12 -0.04", "O 128 (In2Ga) 3.82 0.11 0.05", "Zn 68 (4 O) 3.84 -0.17 0.16"]}, "initial-state_shifts_in_r²SCAN_of_the_cell's_95_O_other_than_a_hydroxyl's": {"mean_change_from_the_perfect_film_of_the_13_within_4_Å_eV": 0.05, "greatest_eV": {"here": 0.91, "at_the_same_sites_in_the_perfect_film": 1.03}, "number_over_+0.8_eV": {"here": 4, "at_the_same_sites_in_the_perfect_film": 2}}, "rough_addition_to_the_shifts_beside_the_defect_if_it_were_alone,_with_no_background_or_free_carriers,_as_a_point_charge_in_the_film's_calculated_static_permittivity_eV": -0.23, "mean_seconds_for_one_hole_on_16_vCPUs,_with_the_last_two_starting_from_r²SCAN's_orbitals": {"the start in PBEsol": 318, "r²SCAN": 554, "LAK": 464, "HSE06": 2667}, "run_times": ["r²SCAN ground state, with core levels and field gradients, in VASP, 2 runs (168 to 169 atoms): 504 to 768 s each on 16 vCPUs (AMD EPYC, Intel Xeon).", "single points with a core hole in r²SCAN, then LAK, then HSE06, in VASP, 2 runs (169 atoms): 3,241 to 4,769 s each on 16 vCPUs (AMD EPYC, Intel Xeon).", "LAK ground state, with core levels and field gradients, in VASP (169 atoms): 647 s on 16 vCPUs (Intel Xeon).", "HSE06 ground state, with core levels and field gradients, in VASP (169 atoms): 3,344 s on 16 vCPUs (Intel Xeon)."]}